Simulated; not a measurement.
{"formula": "Sr3V2O8", "space_group": "R-3m", "property": "infrared spectrum", "method": {"name": "r²SCAN, from the harmonic vibrations at Γ and the Born charges", "program": "dft", "known_error": "In our tests of r²SCAN on 200 measured infrared and Raman lines of 41 crystals, half of the frequencies were within 1.6% and nine in ten within 7%, soft ones worst, but no intensity was compared with a measurement."}, "notes": ["By symmetry, the optical modes are 5A1g + 6Eg, seen in Raman spectra alone; 5A2u + 6Eu, seen in infrared spectra alone; and A1u + A2g, seen in neither.", "Only a few kinds of bond are examined in naming a mode's motion, so it may also stretch others.", "The lines are at their harmonic, transverse frequencies, and a negative one is imaginary. Stability away from Γ wasn't calculated. Intensities are areas, averaged over directions and for a mole of the formula as it's written. A relative one has the largest as 100, and is null where symmetry forbids the line. Brackets give the direction of the field that is absorbed. Only the main shares of the kinetic energy are given.", "The remaining notes are on the crystal's structure and ground state.", "In our tests on thirteen oxides of pentavalent V, the gap in r²SCAN was from 13% narrower than the measured one to 30% wider, and more often wider."], "caution": "Some of these results are doubtful; see the notes after them.", "structure": {"cell": {"a": 5.609, "c": 20.119}, "sites": [["Sr", "3a", 0, 0, 0], ["Sr", "6c", 0, 0, 0.202], ["V", "6c", 0, 0, 0.4061], ["O", "6c", 0, 0, 0.3219], ["O", "18h", 0.1659, 0.8341, 0.5652]], "relaxed_in": "r²SCAN", "starting_structure": "a calculated one from the Open Quantum Materials Database"}, "values": {"infrared_active_lines": 11, "strongest_line_cm-1": null, "as_calculated_for_the_unstable_structure": {"strongest_line_cm-1": 810, "its_intensity_km_per_mol": 4257, "total_intensity_km_per_mol": 8730, "highest_polar_longitudinal_frequency_cm-1": 973, "lines": [{"frequency_cm-1": -67, "symmetry": "A2g", "relative_intensity": null, "raman_active": false, "kinetic_energy": "O 100%", "motion": "turns VO₄ groups"}, {"frequency_cm-1": 13, "symmetry": "Eu (⊥ c)", "relative_intensity": 4, "raman_active": false, "kinetic_energy": "Sr 60%, O 39%"}, {"frequency_cm-1": 74, "symmetry": "A1u", "relative_intensity": null, "raman_active": false, "kinetic_energy": "O 100%", "motion": "turns VO₄ groups"}, {"frequency_cm-1": 96, "symmetry": "Eu (⊥ c)", "relative_intensity": 21, "raman_active": false, "kinetic_energy": "Sr 59%, O 32%"}, {"frequency_cm-1": 114, "symmetry": "Eg", "relative_intensity": null, "raman_active": true, "kinetic_energy": "Sr 76%, O 15%"}, {"frequency_cm-1": 139, "symmetry": "Eg", "relative_intensity": null, "raman_active": true, "kinetic_energy": "O 46%, V 34%, Sr 20%", "motion": "shifts VO₄ groups"}, {"frequency_cm-1": 140, "symmetry": "A1g", "relative_intensity": null, "raman_active": true, "kinetic_energy": "Sr 78%"}, {"frequency_cm-1": 166, "symmetry": "A2u (∥ c)", "relative_intensity": 0, "raman_active": false, "kinetic_energy": "Sr 89%"}, {"frequency_cm-1": 170, "symmetry": "Eg", "relative_intensity": null, "raman_active": true, "kinetic_energy": "O 96%", "motion": "turns VO₄ groups"}, {"frequency_cm-1": 182, "symmetry": "Eu (⊥ c)", "relative_intensity": 6, "raman_active": false, "kinetic_energy": "O 70%, Sr 26%", "motion": "turns VO₄ groups"}, {"frequency_cm-1": 212, "symmetry": "A2u (∥ c)", "relative_intensity": 13, "raman_active": false, "kinetic_energy": "Sr 57%, O 23%, V 20%"}, {"frequency_cm-1": 224, "symmetry": "A1g", "relative_intensity": null, "raman_active": true, "kinetic_energy": "V 43%, O 36%, Sr 21%", "motion": "shifts VO₄ groups"}, {"frequency_cm-1": 329, "symmetry": "Eg", "relative_intensity": null, "raman_active": true, "kinetic_energy": "O 99%", "motion": "bends VO₄ groups"}, {"frequency_cm-1": 354, "symmetry": "Eu (⊥ c)", "relative_intensity": 1, "raman_active": false, "kinetic_energy": "O 76%, V 23%", "motion": "bends VO₄ groups"}, {"frequency_cm-1": 373, "symmetry": "Eu (⊥ c)", "relative_intensity": 0, "raman_active": false, "kinetic_energy": "O 93%", "motion": "bends VO₄ groups"}, {"frequency_cm-1": 384, "symmetry": "A2u (∥ c)", "relative_intensity": 6, "raman_active": false, "kinetic_energy": "O 77%, V 23%", "motion": "bends VO₄ groups"}, {"frequency_cm-1": 395, "symmetry": "Eg", "relative_intensity": null, "raman_active": true, "kinetic_energy": "O 79%, V 21%", "motion": "bends VO₄ groups"}, {"frequency_cm-1": 436, "symmetry": "A1g", "relative_intensity": null, "raman_active": true, "kinetic_energy": "O 90%", "motion": "bends VO₄ groups"}, {"frequency_cm-1": 804, "symmetry": "Eg", "relative_intensity": null, "raman_active": true, "kinetic_energy": "O 65%, V 35%", "motion": "stretches V–O antisymmetrically"}, {"frequency_cm-1": 810, "symmetry": "Eu (⊥ c)", "relative_intensity": 100, "raman_active": false, "kinetic_energy": "O 65%, V 35%", "motion": "stretches V–O antisymmetrically"}, {"frequency_cm-1": 850, "symmetry": "A2u (∥ c)", "relative_intensity": 37, "raman_active": false, "kinetic_energy": "O 79%, V 21%", "motion": "stretches V–O"}, {"frequency_cm-1": 872, "symmetry": "A1g", "relative_intensity": null, "raman_active": true, "kinetic_energy": "O 66%, V 34%", "motion": "stretches V–O antisymmetrically"}, {"frequency_cm-1": 883, "symmetry": "A1g", "relative_intensity": null, "raman_active": true, "kinetic_energy": "O 100%", "motion": "stretches V–O symmetrically"}, {"frequency_cm-1": 900, "symmetry": "A2u (∥ c)", "relative_intensity": 17, "raman_active": false, "kinetic_energy": "O 91%", "motion": "stretches V–O"}]}}, "ground_state": {"method": "r²SCAN", "program": "dft", "energy_above_hull_meV_per_atom": 0, "magnetic_order": "none"}, "notes_on_the_results": {"notes": ["No line or strength counts as a value, since the structure is unstable.", "The Born charges, as means over directions and each element's atoms, are 2.77 for Sr, 3.39 for V and −1.89 for O. A line's dipole needn't follow from the mean Born charges, since their principal values run from 2.15 to 3.38 for Sr and from −3.33 to −0.99 for O.", "An imaginary frequency means that in r²SCAN the crystal would distort along that vibration. Moving the atoms along the vibration at 67i cm⁻¹ would lower the space group to R-3.", "The polar mode at 13 cm⁻¹ is so soft that a small error in the forces would move it far.", "The remaining notes are on the crystal's structure and ground state.", "The crystal's relaxation began in space group C2 with 13 atoms in the primitive cell, and ended within 0.03 Å of the higher symmetry of space group R-3m."]}, "run_times": {"this_property": ["r²SCAN DFPT Γ-point phonons, permittivity and Born charges with their ground state (13 atoms, 48 k-points, further k-points of its own for the field's response): 27 s on 16 vCPUs (AMD EPYC)."]}}